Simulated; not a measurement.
{"formula": "C16H20Mo6N6O22Zn", "space_group": "P-1", "property": "one free layer's structure and bands, and the energy to peel it off the crystal", "method": {"name": "r²SCAN+rVV10, with HSE06 for the gap that is marked so", "program": "dft", "known_error": "In our tests its exfoliation energies lay within the wide scatter of measurements for three crystals and 35% under the one measurement for a fourth, the gaps of 11 monolayers were on average a fifth narrower than tunnelling spectra give on a substrate (which itself narrows them), and the ionisation energies of three dichalcogenides were within 0.15 eV of the usual values on a substrate, so that with the narrow gaps their affinities came out 0.4 to 0.6 eV too large, while wide-gap BN's ionisation energy was 1.5 eV too small. Those tests were all without HSE06."}, "notes": ["The layers touch through hydrogen atoms and may be held by hydrogen bonds, which hold none of the crystals in our tests.", "Here k is in the reciprocal vectors of the layer's cell.", "The layer's values leave out spin–orbit coupling.", "The shortest contact between the crystal's layers is O–H.", "The layer was relaxed with about 14 Å of vacuum between its images, keeping its symmetry, and wasn't tested for distortions or unstable vibrations. Its cell is converged to about 0.3% by its stress, with any steps made between relaxations in fixed cells.", "The space group and the ground state are the bulk crystal's, as are the sizes of the errors in the later notes, though their warnings about the method hold for the layer too.", "The remaining notes are on the crystal's structure and ground state.", "The gap in r²SCAN+rVV10 is typically 20 to 30% too narrow, by our tests."], "caution": "Some of these results are doubtful; see the notes after them.", "values": {"exfoliation_energy_meV_per_Å2": 38.5, "exfoliation_energy_meV_per_atom": 42, "layer_band_gap_eV": 2.89, "layer_gap_is_direct": null, "layer_least_direct_gap_eV": 2.9, "layer_least_direct_gap_at": "k = (0, 0.5)", "layer_band_gap_hse06_eV": 3.8, "layer_ionisation_energy_eV": 5.43, "layer_electron_affinity_eV": 2.54, "layer_magnetic_order": "none", "layer_thickness_between_outermost_nuclei_Å": 11.62, "layer_strain_when_freed_percent": {"least": 0.1, "greatest": 0.8}, "layer_spacing_in_the_crystal_Å": 9.4, "shortest_contact_between_layers_Å": 1.95}, "structure": {"free_layer": {"layer_group_in_its_standard_setting": "p-1", "cell": {"a": 7.62, "b": 10.28, "gamma": 92.56}, "columns": ["element", "x", "y", "height_Å"], "atoms": [["Zn", 0.0, 0.0, 0.0], ["Mo", 0.2562, 0.5864, -1.802], ["Mo", 0.9767, 0.3503, -0.912], ["Mo", 0.477, 0.3397, -0.749], ["Mo", 0.523, 0.6603, 0.749], ["Mo", 0.0233, 0.6497, 0.912], ["Mo", 0.7438, 0.4136, 1.802], ["C", 0.4675, 0.5837, -5.202], ["C", 0.5194, 0.7037, -4.714], ["C", 0.7002, 0.4862, -4.08], ["C", 0.6618, 0.7151, -3.824], ["C", 0.7561, 0.6038, -3.556], ["C", 0.6276, 0.9574, -3.253], ["C", 0.7033, 0.8367, -3.163], ["C", 0.7176, 0.0363, -2.328], ["C", 0.2824, 0.9637, 2.328], ["C", 0.2968, 0.1633, 3.163], ["C", 0.3724, 0.0426, 3.253], ["C", 0.2439, 0.3962, 3.556], ["C", 0.3382, 0.2849, 3.824], ["C", 0.2998, 0.5139, 4.08], ["C", 0.4806, 0.2963, 4.714], ["C", 0.5325, 0.4163, 5.202], ["O", 0.2486, 0.5102, -3.324], ["O", 0.9523, 0.3134, -2.555], ["O", 0.5179, 0.3084, -2.399], ["O", 0.258, 0.7507, -2.164], ["O", 0.2274, 0.9964, -1.2], ["O", 0.0166, 0.5539, -1.196], ["O", 0.4872, 0.5605, -1.167], ["O", 0.2398, 0.3855, -0.823], ["O", 0.7411, 0.3709, -0.45], ["O", 0.0042, 0.2002, -0.127], ["O", 0.4543, 0.1885, -0.033], ["O", 0.5457, 0.8115, 0.033], ["O", 0.9959, 0.7998, 0.127], ["O", 0.2589, 0.6291, 0.45], ["O", 0.7602, 0.6145, 0.823], ["O", 0.5128, 0.4395, 1.167], ["O", 0.9834, 0.4461, 1.196], ["O", 0.7726, 0.0036, 1.2], ["O", 0.742, 0.2493, 2.164], ["O", 0.4821, 0.6916, 2.399], ["O", 0.0478, 0.6866, 2.555], ["O", 0.7514, 0.4898, 3.324], ["N", 0.5579, 0.4787, -4.878], ["N", 0.8308, 0.85, -2.224], ["N", 0.8395, 0.9691, -1.705], ["N", 0.1605, 0.0309, 1.705], ["N", 0.1692, 0.1499, 2.224], ["N", 0.4421, 0.5213, 4.878], ["H", 0.3518, 0.5665, -5.809], ["H", 0.505, 0.3892, -5.09], ["H", 0.4415, 0.7861, -4.938], ["H", 0.5194, 0.9838, -3.875], ["H", 0.7627, 0.3967, -3.844], ["H", 0.8664, 0.6044, -2.872], ["H", 0.6997, 0.1369, -2.088], ["H", 0.9034, 0.782, -1.768], ["H", 0.2621, 0.9091, -1.453], ["H", 0.3278, 0.0433, -0.797], ["H", 0.6722, 0.9567, 0.797], ["H", 0.7379, 0.091, 1.453], ["H", 0.0966, 0.218, 1.768], ["H", 0.3003, 0.863, 2.088], ["H", 0.1336, 0.3956, 2.872], ["H", 0.2373, 0.6033, 3.844], ["H", 0.4805, 0.0163, 3.875], ["H", 0.5585, 0.2139, 4.938], ["H", 0.495, 0.6108, 5.09], ["H", 0.6482, 0.4335, 5.809]], "relaxed_in": "r²SCAN+rVV10"}, "bulk_crystal": {"cell": {"a": 7.606, "b": 9.981, "c": 10.202, "alpha": 106.76, "beta": 92.32, "gamma": 99.19}, "sites": [["Zn", "1a", 0, 0, 0], ["Mo", "2i", 0.0065, 0.9044, 0.6189], ["Mo", "2i", 0.3044, 0.1958, 0.6414], ["Mo", "2i", 0.4913, 0.0727, 0.3574], ["C", "2i", 0.1618, 0.7152, 0.8838], ["C", "2i", 0.1693, 0.6079, 0.3], ["C", "2i", 0.1862, 0.6398, 0.0665], ["C", "2i", 0.2155, 0.5393, 0.3918], ["C", "2i", 0.2212, 0.6096, 0.929], ["C", "2i", 0.2253, 0.5693, 0.1672], ["C", "2i", 0.3248, 0.4596, 0.1319], ["C", "2i", 0.3704, 0.3968, 0.2286], ["O", "2i", -0.0015, 0.7278, 0.5933], ["O", "2i", 0.0133, 0.0267, 0.2057], ["O", "2i", 0.0475, 0.1272, 0.5944], ["O", "2i", 0.2535, 0.96, 0.6197], ["O", "2i", 0.2586, 0.088, 0.4102], ["O", "2i", 0.2648, 0.1055, 0.0171], ["O", "2i", 0.3153, 0.2382, 0.8181], ["O", "2i", 0.3346, 0.3556, 0.6055], ["O", "2i", 0.4253, 0.7531, 0.6263], ["O", "2i", 0.4498, 0.993, 0.1836], ["O", "2i", 0.4814, 0.8736, 0.4046], ["N", "2i", 0.094, 0.8043, 0.9853], ["N", "2i", 0.1082, 0.7565, 0.0943], ["N", "2i", 0.316, 0.4381, 0.355], ["H", "2i", 0.0713, 0.8143, 0.185], ["H", "2i", 0.091, 0.691, 0.3338], ["H", "2i", 0.1637, 0.7301, 0.7833], ["H", "2i", 0.1761, 0.5636, 0.4952], ["H", "2i", 0.2779, 0.5215, 0.8692], ["H", "2i", 0.3048, 0.1364, 0.9389], ["H", "2i", 0.3489, 0.3906, 0.4273], ["H", "2i", 0.3519, 0.0561, 0.0466], ["H", "2i", 0.3663, 0.4218, 0.0295], ["H", "2i", 0.4501, 0.3143, 0.2097]], "relaxed_in": "r²SCAN+rVV10", "starting_structure": "a measured one from the Crystallography Open Database"}}, "ground_state": {"method": "r²SCAN+rVV10", "program": "dft", "energy_above_hull_meV_per_atom": 155, "magnetic_order": "none"}, "notes_on_the_results": {"notes": ["The layer changes its shape when it's freed, with atoms moving by up to 1.0 Å.", "The layer's gap comes out indirect, with its valence top at k = (0, 0.5) and its conduction bottom at k = (0.5, 0), but by under 0.1 eV, too little for the method to settle.", "In HSE06, by the DFT code, at the same positions and without spin–orbit coupling, the layer's gap is 3.80 eV, direct or nearly so. The crystal's gap in HSE06 is 3.60 eV."]}, "run_times": {"this_property": ["r²SCAN+rVV10 single point, 11 runs (71 atoms): from 13 s (3×3×3 k-mesh) to 21 s (9 k-points, cell with vacuum) on 16 vCPUs (AMD EPYC), summing to 2.9 min.", "r²SCAN+rVV10 relaxation in a fixed cell, 6 runs (71 atoms): from 34 s (9 k-points, cell with vacuum, 9 steps) to 95 s (9 k-points, cell with vacuum, 17 steps) on 16 vCPUs (AMD EPYC), summing to 5.6 min.", "r²SCAN+rVV10 single point with band energies, 2 runs (71 atoms, 9 k-points, cell with vacuum): 69 s (bands at 44 k-points) and 73 s (bands at 42 k-points) on 16 vCPUs (AMD EPYC).", "HSE06 single point with band energies, 2 runs (71 atoms): 44 s (12 k-points, bands at 4 k-points) and 71 s (4 k-points, bands at 1 k-point, cell with vacuum) on 32 vCPUs (AMD EPYC).", "Together these used 3.9 vCPU-hours."]}}